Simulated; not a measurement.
{"formula": "Na2NiInF7", "space_group": "Pnma", "property": "electronic permittivity and Born charges", "method": {"name": "HSE06 perturbation theory, with the ions held, on the structure from r²SCAN+U (U = 2.4 eV on Ni), in its magnetic order", "program": "dft", "known_error": "In our tests of HSE06 on 15 magnetic insulators, beside four in which it gave no value or didn't finish, the electronic permittivity was typically 6% from the measured one, and no crystal's mean error was much over 10%, except in two compounds of Eu, whose values were 20 and 51% too high."}, "notes": ["The indices and the reflectance, at normal incidence, hold well below the gap and above the vibrations, and the polarisability is by Clausius and Mossotti's relation. A single permittivity is a mean over directions, and the single index and the reflectance follow from the mean electronic permittivity. The principal indices are listed lowest first, and the birefringence is their spread.", "Tensors have x along a and y in the plane of a and b, and a Born tensor is that of the atom at its site's listed position, with a row for each direction of the field. An element's sites are numbered in the structure's order.", "The structure's stability wasn't tested in HSE06.", "The remaining notes are on the crystal's structure and ground state.", "In our tests on five chlorides and bromides, the gap in r²SCAN with a U was up to 1.5 eV too narrow. We have tested no fluoride, whose gap may be several eV too narrow.", "r²SCAN+U can choose the wrong magnetic order, or give one to a crystal that really has none."], "structure": {"cell": {"a": 10.249, "b": 7.311, "c": 7.458}, "sites": [["Na", "4a", 0, 0, 0], ["Na", "4c", 0.232, 0.25, 0.2542], ["Ni", "4b", 0, 0, 0.5], ["In", "4c", 0.2279, 0.25, 0.7271], ["F", "4c", 0.0742, 0.25, 0.4894], ["F", "4c", 0.1387, 0.25, 0.9781], ["F", "4c", 0.3472, 0.25, 0.5055], ["F", "8d", 0.1325, 0.5528, 0.3119], ["F", "8d", 0.128, 0.509, 0.7022]], "relaxed_in": "r²SCAN+U (U = 2.4 eV on Ni)", "starting_structure": "a calculated one from the Materials Project"}, "values": {"electronic_permittivity": 2.09, "refractive_index": 1.45, "principal_refractive_indices": [1.44, 1.444, 1.454], "birefringence": 0.014, "reflectance_below_the_gap": 0.033, "electronic_polarisability_Å3_per_formula_unit": 8.89, "electronic_permittivity_tensor": [[2.11, 0, 0], [0, 2.08, 0], [0, 0, 2.07]], "born_charges_e": [{"site": "Na1", "mean": 1.11, "tensor": [[1.14, -0.03, -0.01], [-0.01, 1.06, -0.11], [-0.03, -0.17, 1.12]]}, {"site": "Na2", "mean": 1.09, "tensor": [[0.98, 0, -0.07], [0, 1.16, 0], [-0.02, 0, 1.14]]}, {"site": "Ni", "mean": 2.07, "tensor": [[2.17, 0.18, -0.05], [0.28, 1.99, 0.38], [-0.02, 0.23, 2.04]]}, {"site": "In", "mean": 3.12, "tensor": [[3.27, 0, 0.19], [0, 3.12, 0], [0.3, 0, 2.97]]}, {"site": "F1", "mean": -1.07, "tensor": [[-0.94, 0, -0.15], [0, -1.47, 0], [-0.15, 0, -0.81]]}, {"site": "F2", "mean": -1.02, "tensor": [[-0.95, 0, 0.17], [0, -0.86, 0], [0.15, 0, -1.26]]}, {"site": "F3", "mean": -1.02, "tensor": [[-1.04, 0, 0.17], [0, -0.85, 0], [0.19, 0, -1.16]]}, {"site": "F4", "mean": -1.08, "tensor": [[-1.23, -0.29, 0.38], [-0.29, -0.99, 0.22], [0.4, 0.2, -1.02]]}, {"site": "F5", "mean": -1.06, "tensor": [[-1.09, 0.21, -0.29], [0.17, -1.08, 0.05], [-0.28, 0.08, -1.0]]}]}, "ground_state": {"method": "r²SCAN+U", "program": "dft", "energy_above_hull_meV_per_atom": 0, "magnetic_order": "antiferromagnetic"}, "run_times": {"this_property": ["HSE06 single point (44 atoms, 4 k-points, spin-polarised): 41 s on 16 vCPUs (Intel Xeon).", "HSE06 DFPT permittivity and Born charges with their ground state (44 atoms, 4 k-points, further k-points of its own for the field's response, spin-polarised): 15 min on 32 vCPUs (Intel Xeon).", "Together these used 7.9 vCPU-hours."]}}